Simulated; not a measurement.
{"formula": "GeSi2As4", "space_group": "I-42m", "property": "refractive index and optical absorption", "method": {"name": "r²SCAN by independent particles, moved to HSE06's gap, without excitons, local fields, phonons or spin–orbit coupling", "program": "dft", "known_error": "In our tests on 54 crystals with direct gaps over 1.2 eV, it missed the refractive index measured below the gap by 3% on average, while Abbe numbers were about a quarter too high, and absorption near the edge was often only half the measured."}, "notes": ["Coordinates of k are in the reciprocal axes of the conventional cell."], "caution": "Some of these results are doubtful; see the notes after them.", "structure": {"cell": {"a": 5.351, "c": 10.92}, "sites": [["Ge", "2a", 0, 0, 0], ["Si", "4d", 0, 0.5, 0.25], ["As", "8i", 0.2219, 0.2219, 0.3837]], "relaxed_in": "r²SCAN", "starting_structure": "a calculated one from the Alexandria database"}, "values": {"refractive_index_at_long_wavelengths": 3.68, "electronic_permittivity": 13.6, "refractive_index_at_589_nm": 4.93, "refractive_index_at_589_nm_by_polarisation": {"across c": 5.1, "along c": 4.59}, "birefringence_at_long_wavelengths": 0.058, "birefringence_at_589_nm": 0.511, "abbe_number": null, "onset_of_direct_absorption_at_1_per_μm_eV": 1.68, "onset_above_band_gap_eV": 1.12, "onset_of_direct_absorption_at_10_per_μm_eV": 1.98, "direct_absorption_at_589_nm_per_μm": 19, "efficiency_of_an_ideal_solar_cell_0.5_μm_thick_by_direct_absorption_percent": 7.7}, "ground_state": {"method": "r²SCAN", "program": "dft", "energy_above_hull_meV_per_atom": 70, "magnetic_order": "none"}, "notes_on_the_results": {"notes": ["Every transition is moved up by 0.27 eV, which makes the least direct gap 0.99 eV, as in HSE06. The band gap in HSE06 is 0.56 eV, and without phonons nothing is absorbed between the two.", "The transition across r²SCAN's least direct gap, at a point near k = (0, 0, 0.1), is weak: its Kane energy 2|p|²/m is 0.17 eV, as a mean over polarisations (0.26 across c and 0.00 along c). That is summed over the 2 transitions within about 0.03 eV of the lowest. The first transition at that point whose mean Kane energy is 1 eV or more lies 0.99 eV higher.", "Direct absorption that is under 1 per μm, but can still matter in a thick piece, begins at the least direct gap of 0.99 eV.", "Some polarisation reaches 1 per μm at 1.45 eV, and at 1.69 eV all of them do, a spread of 0.23 eV. By axis, it is first reached at 1.69 eV across c and 1.45 eV along c.", "Up to 8 eV, the mean ε₂, smoothed by 0.1 eV, has peaks of 15 at 2.5 eV and 23 at 4.7 eV.", "Light of 589 nm lies above the direct gap, so the index there is the real part of a complex one, which we haven't tested and which can change fast with the wavelength. The mean index doesn't rise from 656 nm to 486, where it is 4.72 and 4.16, so it has no Abbe number.", "Sunlight (AM1.5G) offers 64.2 mA/cm² above the band gap of 0.56 eV, of which a film 500 nm thick on a mirror, with no reflection at its front, absorbs 29.9 by direct transitions. With only the radiative loss of a perfect absorber with that gap, a film's efficiency would be 7.7%. With so indirect a gap a real film also absorbs with a phonon's help, as silicon does, and could be far more efficient.", "Spin–orbit coupling, which is left out, narrows the band gap by 0.09 eV, and may move the onsets by as much.", "The onsets share the error of HSE06's gap. In our tests on 27 semiconductors to which it gave under 1 eV, HSE06 missed the measured gap by 0.2 eV on average.", "The remaining notes are on the crystal's structure and ground state.", "In r²SCAN, a gap as narrow as this crystal's is often half the real one, or less."]}, "run_times": {"this_property": ["HSE06 single point with band energies, 4 runs (7 atoms, 5×5×5 k-mesh): from 20 s (bands at 3 k-points) to 25 s (bands at 6 k-points) on 16 vCPUs (AMD EPYC), summing to 87 s.", "r²SCAN single point with independent-particle optics (7 atoms, 200 k-points, 100-point k-mesh for the optics, 71 bands, k·p interpolation between the k-points): 25 s on 4 vCPUs (AMD EPYC).", "r²SCAN single point with independent-particle optics (7 atoms, 200 k-points, 1 k-point for the optics, 11 empty bands): 10 s on 4 vCPUs (AMD EPYC).", "Together these used 26 vCPU-minutes."]}}